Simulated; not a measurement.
{"formula": "Hf2BN", "space_group": "Cmcm", "property": "Bader charges", "method": {"name": "r²SCAN, with Bader's analysis of the density", "program": "our DFT code", "known_error": "In our tests on over 100 crystals, our DFT code's and VASP's mean charges of an element differed by 0.01 e in the median, and by about 0.3 e at most, in perchlorates, where our DFT code's match a calculation with all the electrons."}, "notes": ["Sites are numbered by element in the order of the structure's list, and are given only where an element's atoms differ by 0.05 e or more.", "A Bader charge is not an oxidation state: in a salt it's usually smaller, and in an alloy it also counts how the atoms share the space.", "Our own script averages the atoms' charges, and gives any maximum of the density on a bond between two like atoms of a non-metal or metalloid to those atoms.", "Electrons between the atoms, as in an electride, count as an atom's unless the density has a maximum there.", "The values leave out spin–orbit coupling."], "values": {"mean_charges_e": {"Hf": 1.67, "B": -1.33, "N": -2.02}, "charges_of_unlike_sites_e": {"Hf1": 1.52, "Hf2": 1.83}, "mean_basin_volumes_Å3": {"Hf": 12.7, "B": 11.6, "N": 12.2}}, "structure": {"cell": {"a": 3.335, "b": 18.516, "c": 3.18}, "sites": [["Hf", "4c", 0, 0.0721, 0.25], ["Hf", "4c", 0, 0.3083, 0.25], ["B", "4c", 0, 0.4748, 0.25], ["N", "4c", 0, 0.1908, 0.25]], "relaxed_in": "r²SCAN", "starting_structure": "a calculated one from the Alexandria database"}, "ground_state": {"method": "r²SCAN", "program": "our DFT code", "energy_above_hull_meV_per_atom": 63, "magnetic_order": "none"}, "run_times": {"this_property": ["Our DFT code, r²SCAN single point with Bader charges (8 atoms, 880 k-points): 34 s on 4 vCPUs (AMD EPYC)."]}}